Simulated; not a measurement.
{"formula": "CuInTeS", "space_group": "Cc", "property": "Raman spectrum", "method": {"name": "harmonic modes at Γ, from force constants by displacements in r²SCAN+rVV10, and Born charges and Raman tensors by perturbation theory in r²SCAN, with Placzek's formula for a powder's areas at 532 nm and 300 K, off resonance", "program": "The DFT code, with our own scripts for the modes, their symmetries and their areas", "known_error": "In our tests on 40 insulators, half of 110 measured Raman lines were met within 1.4%, and nine in ten within 7%."}, "notes": ["Strongest means of largest area. Widths aren't calculated, and a narrow line may stand taller.", "Only a few kinds of bond are examined in naming a mode's motion, so it may also stretch others.", "Copper's filled 3d levels lie too high in r²SCAN, which often makes the gap far too narrow, so the electrons' response may be several times too large.", "Stability away from Γ wasn't calculated.", "The values leave out spin–orbit coupling.", "The remaining notes are on the crystal's structure and ground state.", "r²SCAN+rVV10 puts Cu's and Ag's filled d levels too high, so such a compound's gap is typically 0.6 to 1.1 eV too narrow, and can close."], "caution": "Some of these results are doubtful; see the notes after them.", "structure": {"cell": {"a": 8.259, "b": 8.261, "c": 7.165, "beta": 125.06}, "sites": [["Cu", "4a", 0, 0.0969, 0], ["In", "4a", 0.0433, 0.3608, 0.5004], ["Te", "4a", 0.379, 0.1437, 0.2488], ["S", "4a", 0.4136, 0.3882, 0.7514]], "relaxed_in": "r²SCAN+rVV10", "starting_structure": "a calculated one from the Open Quantum Materials Database"}, "values": {"lines_allowed_by_symmetry": 21, "strongest_line_cm-1": null, "strongest_line_percent_of_area": null, "strongest_line_efficiency_1e-9_per_cm_per_sr": null, "total_efficiency_1e-9_per_cm_per_sr": null, "lines": [{"frequency_cm-1": 59, "symmetry": "A′", "area_percent_of_strongest": null, "kinetic_energy_and_motion": "Te 36%, In 35%, Cu 26%"}, {"frequency_cm-1": 60, "symmetry": "A″", "area_percent_of_strongest": null, "kinetic_energy_and_motion": "Te 35%, In 35%, Cu 26%"}, {"frequency_cm-1": 72, "symmetry": "A″", "area_percent_of_strongest": null, "kinetic_energy_and_motion": "Te 34%, Cu 32%, In 30%"}, {"frequency_cm-1": 72, "symmetry": "A′", "area_percent_of_strongest": null, "kinetic_energy_and_motion": "In 52%, Cu 23%, Te 17%"}, {"frequency_cm-1": 76, "symmetry": "A′", "area_percent_of_strongest": null, "kinetic_energy_and_motion": "Cu 58%, In 21%"}, {"frequency_cm-1": 84, "symmetry": "A″", "area_percent_of_strongest": null, "kinetic_energy_and_motion": "In 49%, Cu 30%"}, {"frequency_cm-1": 128, "symmetry": "A″", "area_percent_of_strongest": null, "kinetic_energy_and_motion": "Cu 80%"}, {"frequency_cm-1": 131, "symmetry": "A′", "area_percent_of_strongest": null, "kinetic_energy_and_motion": "Cu 79%"}, {"frequency_cm-1": 150, "symmetry": "A″", "area_percent_of_strongest": null, "kinetic_energy_and_motion": "Te 60%, Cu 36%"}, {"frequency_cm-1": 152, "symmetry": "A′", "area_percent_of_strongest": null, "kinetic_energy_and_motion": "Cu 51%, Te 45%"}, {"frequency_cm-1": 161, "symmetry": "A″", "area_percent_of_strongest": null, "kinetic_energy_and_motion": "Cu 62%, In 32%"}, {"frequency_cm-1": 162, "symmetry": "A′", "area_percent_of_strongest": null, "kinetic_energy_and_motion": "Te 54%, In 41%"}, {"frequency_cm-1": 164, "symmetry": "A″", "area_percent_of_strongest": null, "kinetic_energy_and_motion": "Te 61%, In 33%"}, {"frequency_cm-1": 170, "symmetry": "A′", "area_percent_of_strongest": null, "kinetic_energy_and_motion": "Te 55%, In 43%"}, {"frequency_cm-1": 177, "symmetry": "A″", "area_percent_of_strongest": null, "kinetic_energy_and_motion": "Te 50%, In 48%"}, {"frequency_cm-1": 264, "symmetry": "A″", "area_percent_of_strongest": null, "kinetic_energy_and_motion": "S 91%; stretches Cu–S"}, {"frequency_cm-1": 268, "symmetry": "A′", "area_percent_of_strongest": null, "kinetic_energy_and_motion": "S 83%; stretches Cu–S"}, {"frequency_cm-1": 279, "symmetry": "A′", "area_percent_of_strongest": null, "kinetic_energy_and_motion": "S 82%; stretches Cu–S"}, {"frequency_cm-1": 294, "symmetry": "A″", "area_percent_of_strongest": null, "kinetic_energy_and_motion": "S 93%"}, {"frequency_cm-1": 295, "symmetry": "A′", "area_percent_of_strongest": null, "kinetic_energy_and_motion": "S 85%"}, {"frequency_cm-1": 298, "symmetry": "A″", "area_percent_of_strongest": null, "kinetic_energy_and_motion": "S 85%; stretches Cu–S"}], "optical_modes_by_where_symmetry_allows_them": {"Raman and infrared": "10A′ + 11A″"}, "mean_electronic_permittivity": 10.55}, "ground_state": {"method": "r²SCAN+rVV10", "program": "dft", "energy_above_hull_meV_per_atom": 23, "magnetic_order": "none"}, "notes_on_the_results": {"notes": ["In r²SCAN+rVV10 the least direct gap is only 0.47 eV, under our limit of 0.7 eV, below which a response of third order depends strongly on the gap, and may not be converged. So the lines' areas are unsettled, and nothing that rests on them counts as a value.", "By the unsettled areas, the line of largest area, at 162 cm⁻¹ and of symmetry A′, has an efficiency of 21307 × 10⁻⁹ per cm and steradian, and 30% of the area of all the transverse lines. Together, they have 71023 × 10⁻⁹ per cm and steradian.", "In the vibration at 162 cm⁻¹, with the largest move of an atom taken as 0.1 Å, the first-order changes of length include +0.01 to +0.04 Å for Cu–S (2.28 to 2.29 Å long), +0.01 to +0.02 Å for In–S (2.51 to 2.52 Å long), +0.04 to +0.07 Å for Cu–Te (2.59 to 2.60 Å long) and −0.16 to −0.08 Å for In–Te (2.78 to 2.79 Å long).", "With a least direct gap of only 0.47 eV in r²SCAN+rVV10, the Raman strengths are rough, and in our test a gap of 1.2 eV gave ZnO the wrong strongest line. They grow fast as a gap narrows, so any error in the gap shows in them, and a laser of 2.33 eV that is near the real gap, or above it, gives other strengths, by resonance.", "Polar modes are given at their transverse frequencies, with only the Raman area that is scattered within about 15 cm⁻¹ of those. Their longitudinal and oblique waves scatter at other frequencies, up to 316 cm⁻¹, and are left out of the lines, the total and the shares."]}, "run_times": {"this_property": ["r²SCAN+rVV10 finite-difference Γ-point phonons with their ground state (8 atoms, 200 k-points): 2.7 min on 16 vCPUs (AMD EPYC).", "r²SCAN DFPT permittivity and Born charges with their ground state (8 atoms, 200 k-points, further k-points of its own for the field's response): 1.7 min on 16 vCPUs (AMD EPYC).", "r²SCAN DFPT Raman tensors and χ⁽²⁾ with their ground state (8 atoms, 4×4×4 k-mesh, 567-point k-mesh for the density and further k-points of its own for the field's response): 28 min on 16 vCPUs (AMD EPYC).", "Together these used 8.8 vCPU-hours."]}}